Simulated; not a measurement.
{"formula": "KErO2", "space_group": "R-3m", "property": "point defect", "of": {"defect": "Co on Er's site"}, "method": {"name": "DD-RSH-CAM supercell at one k-point, with the atoms held where r²SCAN left them after a search in PBEsol, and corrected for its size", "program": "VASP 6.6.1, with our DFT code for the band gap and the permittivities, and pydefect 0.10.1 for the correction", "known_error": "Only four levels of V to Ni in semiconductors were checked, which were 0.5 eV from measured ones on average and up to 1.2."}, "notes": ["Charges from +4 to −2 were calculated, in a supercell of 64 atoms whose images lie 10.0 Å apart. There, at one mean-value k-point, away from Γ, VASP relaxed 36 defect structures with PBEsol, and then, with r²SCAN, the best at each charge that the defect held. A relaxation stops, often at its first step in the second functional, once it is predicted to gain under 4 meV more in the first or 8 meV in the second, and that gain is counted. One that runs out of steps may have up to 50 meV left. The size correction (after Kumagai and Oba) uses a static permittivity of 8.4 to 15.4 by axis.", "An electron that might trap itself beside it wasn't sought. Only the nearest neighbours are listed, so longer bonds may be left out.", "The remaining notes are on the crystal's structure and ground state.", "Er is calculated as trivalent, with its 4f electrons held in the core, so their moment and levels are left out. Its PAW file is pslibrary's, regenerated with an added f projector that was set by agreement with VASP.", "The gap in r²SCAN is usually too narrow, but the 4f levels that are left out, above all Pr's and Tb's, can really lie inside a wide gap, and make the real one narrower still."], "caution": "Some of these results are doubtful; see the notes after them.", "structure": {"cell": {"a": 3.409, "c": 18.545}, "sites": [["K", "3a", 0, 0, 0], ["Er", "3b", 0, 0, 0.5], ["O", "6c", 0, 0, 0.2282]], "relaxed_in": "r²SCAN", "starting_structure": "a calculated one from the Materials Project"}, "values": {"host_band_gap_eV": 7.34, "stable_charges": [3, 2, 0, -1, -2], "further_charges_may_be_stable": true, "transition_levels": [{"charges": "+3/+2", "above_valence_band_eV": 0.81, "below_conduction_band_eV": 6.53}, {"charges": "+2/0", "above_valence_band_eV": 1.16, "below_conduction_band_eV": 6.18}, {"charges": "0/-1", "above_valence_band_eV": 2.85, "below_conduction_band_eV": 4.49}, {"charges": "-1/-2", "above_valence_band_eV": 7.31, "below_conduction_band_eV": 0.03}]}, "ground_state": {"method": "r²SCAN", "program": "our DFT code", "energy_above_hull_meV_per_atom": 0, "magnetic_order_without_4f_moments": "none"}, "notes_on_the_results": {"notes": ["VASP then ran DD-RSH-CAM on eight of the defect's structures and on the perfect cell, with the atoms held. Those are the states that were stable in r²SCAN or might become so, with any other spin that lay lowest in PBEsol but that neither of the two could hold, and the hybrid hasn't tested any other charge. The valence-band top is the perfect cell's highest level, moved by r²SCAN's step from its k-point to the true top, and the gap of 7.3 eV is DD-RSH-CAM's by our DFT code. The 4f electrons of Er are held in the core, so any band edge, level or trapping that they would bring is left out. DD-RSH-CAM's share of exact exchange falls from 100% at short range to 30% at long range, which is the inverse of the crystal's electronic permittivity, and is half way between at 0.3 Å.", "As the Fermi level rises through the gap, the defect's charge goes from +3 to +2, then 0, then −1, then −2. (+3/+2) lies 0.81 eV above the valence-band top and 6.53 eV below the conduction-band bottom. (+2/0) lies 1.16 eV above the valence-band top and 6.18 eV below the conduction-band bottom. It takes more than one electron at once (negative U), and there the charge +1 lies 0.49 eV higher. (0/−1) lies 2.85 eV above the valence-band top and 4.49 eV below the conduction-band bottom. (−1/−2) lies 7.31 eV above the valence-band top and 0.03 eV below the conduction-band bottom.", "Counting from the valence-band top, the study from r²SCAN's energies, in HSE06's gap of 5.6 eV, has (+3/+2) at 0.08 eV; (+2/+1) at 0.80 eV; (+1/0) at 1.33 eV; (0/−1) at 2.30 eV; (−1/−2) at 4.53 eV. That puts (+3/+2) 5.56 eV, (+2/+1) 4.83 eV, (+1/0) 4.31 eV, (0/−1) 3.34 eV and (−1/−2) 1.11 eV below HSE06's conduction-band bottom.", "At a charge of 0, with four unpaired electrons and 83% of the atoms' spin on one Co, it has 6 O at 1.95 to 2.30 Å, where Er had 6 O at 2.27 Å. At a charge of −1, with three unpaired electrons and 95% of the atoms' spin on one Co, it has 6 O at 2.26 to 2.30 Å, where Er had 6 O at 2.27 Å. At a charge of −2, with two unpaired electrons and 95% of the atoms' spin on one Co, it has 6 O at 2.42 Å, where Er had 6 O at 2.27 Å. At a charge of +2, with two unpaired electrons and 66% of the atoms' spin on one Co, it has 6 O at 1.93 to 1.98 Å, where Er had 6 O at 2.27 Å. At a charge of +3, with three unpaired electrons and 56% of the atoms' spin on one Co, it has 6 O at 1.89 to 1.95 Å, where Er had 6 O at 2.27 Å.", "At a charge of +4 the run of a structure that isn't among the stable ones in r²SCAN didn't finish soundly, and is left out.", "At a charge of +2, DD-RSH-CAM leaves a force of 3.2 eV/Å, net of any in the perfect cell, on an atom, so that state might gain up to some tenths of an eV by relaxing.", "Where Co has a partly filled d or f shell, its levels are less sure, since its structures and spins come from semilocal functionals, and a hybrid too can misplace such a shell. At a charge of +4 a state with four unpaired electrons lay lowest in PBEsol, but had some of its charge in a band. So the one that was kept, with no unpaired electrons, may be an excited state, and that charge more stable than it seems. That near the conduction-band bottom, and at so high a charge, (−1/−2) may not lie in the gap at all, given the error of the correction for the cell's size.", "In r²SCAN another spin lay about as low at a charge of +1. The hybrid may not have been run with that spin, so such a charge may be more stable than it seems here.", "In the study in r²SCAN, the last hole at a charge of +3 is bound hardly more deeply, if at all, than one that traps itself in the perfect crystal, which gains 0.51 eV with its self-interaction avoided. So it may belong or pass to the host, and that charge may not be stable. In our tests on nine oxides of Zn, Cd or main-group metals, DD-RSH-CAM's gap was always wider than the measured one, by 0.7 eV on average. So this gap may be too wide, and levels may lie nearer one edge or both than is given.", "The remaining notes are on the crystal's structure and ground state.", "Learned potentials relaxed some other structures of this formula and put them higher, and DFT didn't calculate them, so one may still be lower."]}, "run_times": {"this_property": ["Our DFT code, r²SCAN DFPT permittivity and Born charges with their ground state (4 atoms, 196 k-points, 256-point k-mesh for the field's response in a reduced basis, 480-point k-mesh for the sum of the electric susceptibility): 1.8 min on 4 vCPUs (AMD EPYC).", "Our DFT code, RPA@r²SCAN dielectric matrix at one q-point with its ground state (4 atoms, 16 k-points, 559 empty bands, 150 eV screening cutoff): 8 s on 4 vCPUs (Intel Xeon).", "Our DFT code, DD-RSH-CAM single point (4 atoms, 100 k-points): 8 s on 16 vCPUs (AMD EPYC).", "Our DFT code, DD-RSH-CAM's screened stand-in single point with band energies (4 atoms, 100 k-points, bands at 1 k-point): 15 s on 16 vCPUs (Intel Xeon).", "Our DFT code, r²SCAN single point (4 atoms, 196 k-points): 5 s on 4 vCPUs (AMD EPYC).", "Our DFT code, HSE06 single point with band energies (4 atoms, 100 k-points, bands at 1 k-point): 14 s on 16 vCPUs (AMD EPYC).", "Our DFT code, r²SCAN single point with band energies (4 atoms, 432 k-points, bands at 4 k-points): 6 s on 4 vCPUs (AMD EPYC).", "Our DFT code, r²SCAN DFPT Γ-point phonons, permittivity and Born charges with their ground state (4 atoms, 196 k-points, 256-point k-mesh for the field's response in a reduced basis, 480-point k-mesh for the sum of the electric susceptibility): 1.8 min on 4 vCPUs (AMD EPYC).", "pydefect, finite-size charge corrections, 47 runs: 2 to 5 s each on 4 vCPUs, summing to 1.7 min.", "Its runs, timed or not, include those on the perfect crystal, and the semilocal search for the defect's structures."]}}